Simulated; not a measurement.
{"formula": "C10H15As5Cu2FeI2", "space_group": "P-1", "property": "refractive index and optical absorption", "method": {"name": "r²SCAN+rVV10 by independent particles, moved to HSE06's gap, without excitons, local fields, phonons or spin–orbit coupling", "program": "dft", "known_error": "In our tests on 54 crystals with direct gaps over 1.2 eV, it missed the refractive index measured below the gap by 3% on average, while Abbe numbers were about a quarter too high, and absorption near the edge was often only half the measured."}, "notes": ["Local fields would lower the index and the absorption most for light polarised perpendicular to its chains. If p, d or f levels of I form a band edge, spin–orbit coupling mixes them, which can brighten a weak or forbidden transition, though not one that parity forbids, and can shrink the spread between polarisations.", "The onsets share the error of HSE06's gap. In our tests on eight compounds of Cr, Fe, Co or Ni without moments, HSE06's gap was always wider than the measured one, by 0.5 to 2.3 eV, about as much as it lay above plain r²SCAN's.", "Coordinates of k are in the reciprocal axes of the conventional cell.", "The remaining notes are on the crystal's structure and ground state.", "r²SCAN binds monovalent Cu in halides too weakly against divalent Cu and the metal, by 0.3 to 0.5 eV for each Cu atom in our tests against measurement. So it makes the real CuCl, CuBr and CuI unstable, and halides with less Cu too stable.", "r²SCAN+rVV10 puts Cu's and Ag's filled d levels too high, so such a compound's gap is typically 0.6 to 1.1 eV too narrow, and can close."], "caution": "Some of these results are doubtful; see the notes after them.", "structure": {"cell": {"a": 8.311, "b": 10.793, "c": 11.477, "alpha": 71.62, "beta": 82.79, "gamma": 78.48}, "sites": [["Fe", "2i", 0.2309, 0.282, 0.2888], ["Cu", "2i", 0.1212, 0.0454, 0.1037], ["Cu", "2i", 0.4397, 0.9335, 0.8955], ["C", "2i", 0.0458, 0.7105, 0.4855], ["C", "2i", 0.0419, 0.439, 0.2985], ["C", "2i", 0.076, 0.3543, 0.4199], ["C", "2i", 0.1193, 0.5257, 0.7572], ["C", "2i", 0.1881, 0.4894, 0.2411], ["C", "2i", 0.203, 0.5859, 0.1166], ["C", "2i", 0.2448, 0.3514, 0.4369], ["C", "2i", 0.313, 0.4356, 0.3269], ["C", "2i", 0.3335, 0.2806, 0.5504], ["C", "2i", 0.4814, 0.4679, 0.3092], ["As", "2i", 0.0568, 0.1158, 0.2894], ["As", "2i", 0.1343, 0.2697, 0.0966], ["As", "2i", 0.2847, 0.0478, 0.4101], ["As", "2i", 0.413, 0.2854, 0.1001], ["As", "2i", 0.4885, 0.8648, 0.7082], ["H", "2i", 0.0121, 0.1974, 0.5781], ["H", "2i", 0.104, 0.6445, 0.4308], ["H", "2i", 0.1041, 0.4922, 0.8575], ["H", "2i", 0.1427, 0.7335, 0.5273], ["H", "2i", 0.14, 0.5629, 0.05], ["H", "2i", 0.1467, 0.6859, 0.119], ["H", "2i", 0.1975, 0.4446, 0.7286], ["H", "2i", 0.1842, 0.6099, 0.7303], ["H", "2i", 0.2834, 0.1925, 0.6048], ["H", "2i", 0.3311, 0.5881, 0.0825], ["H", "2i", 0.3236, 0.3449, 0.6089], ["H", "2i", 0.433, 0.6134, 0.6358], ["H", "2i", 0.4643, 0.2496, 0.5293], ["H", "2i", 0.4714, 0.5104, 0.7869], ["H", "2i", 0.4804, 0.5559, 0.3376], ["I", "2i", 0.1354, 0.0842, 0.8585], ["I", "2i", 0.3969, 0.8629, 0.1426]], "relaxed_in": "r²SCAN+rVV10", "starting_structure": "a measured one from the Crystallography Open Database"}, "values": {"refractive_index_at_long_wavelengths": 2.27, "electronic_permittivity": 5.15, "refractive_index_at_589_nm": 2.48, "refractive_index_at_589_nm_by_polarisation": {"at 36° from b": 2.32, "at 3° from a": 2.49, "at 18° from c": 2.61}, "birefringence_at_long_wavelengths": 0.165, "birefringence_at_589_nm": 0.288, "abbe_number": null, "onset_of_direct_absorption_at_1_per_μm_eV": 2.7, "onset_above_band_gap_eV": 0.13, "onset_of_direct_absorption_at_10_per_μm_eV": 2.92, "direct_absorption_at_589_nm_per_μm": 0, "efficiency_of_an_ideal_solar_cell_0.5_μm_thick_by_direct_absorption_percent": 8.9}, "ground_state": {"method": "r²SCAN+rVV10", "program": "dft", "energy_above_hull_meV_per_atom": 80, "magnetic_order": "none"}, "notes_on_the_results": {"notes": ["Every transition is moved up by 0.81 eV, which makes the least direct gap 2.57 eV, as in HSE06. That is also its band gap, to within 0.02 eV.", "The transition across r²SCAN+rVV10's least direct gap, at the zone-boundary point k = (0, 0.5, 0), is forbidden or nearly so: its Kane energy 2|p|²/m is under 0.01 eV. The first transition at that point whose mean Kane energy is 1 eV or more lies 1.79 eV higher.", "Some polarisation reaches 1 per μm at 2.68 eV, and at 2.84 eV all of them do, a spread of 0.16 eV. The first polarisation lies at 34° from b and the last at 50° from b, 83° apart.", "Up to 10 eV, the mean ε₂, smoothed by 0.1 eV, has peaks of 5.7 at 3.3 eV, 4.1 at 4.7 eV, 5.2 at 6.4 eV and 6.0 at 7.6 eV.", "The mean index rises by 0.2632 from 656 to 486 nm, for an Abbe number of 5.6, which doesn't count, since the crystal absorbs at or near those wavelengths.", "Sunlight (AM1.5G) offers 5.5 mA/cm² above the band gap of 2.56 eV, of which a film 500 nm thick on a mirror, with no reflection at its front, absorbs 4.3. With only the radiative loss of a perfect absorber with that gap, a film's efficiency would be 8.9%.", "Spin–orbit coupling, which is left out, narrows the least direct gap by 0.15 eV, and may move the onsets by as much.", "If this gap lies between the filled and the empty d levels of Fe, HSE06 may overstate it, since in pyrite it sets such levels over 1 eV farther apart than GW does (Zhang and Jiang, 2021, Front. Chem. 9, 747972). The onsets would then be too high, and the index too low."]}, "run_times": {"this_property": ["HSE06 single point with band energies (70 atoms, 8 k-points, bands at 7 k-points): 43 s on 32 vCPUs (AMD EPYC).", "r²SCAN+rVV10 single point with independent-particle optics (70 atoms, 24 k-points, 12-point k-mesh for the optics, 433 bands, k·p interpolation between the k-points): 70 s on 16 vCPUs (AMD EPYC).", "r²SCAN+rVV10 single point with independent-particle optics (70 atoms, 24 k-points, 1 k-point for the optics, 108 empty bands): 74 s on 16 vCPUs (AMD EPYC).", "Together these used 61 vCPU-minutes."]}}